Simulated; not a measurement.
{"step": "Al(N(CH3)2)2Br* → Al(N(CH3)2)2* + Br*", "face": "Al₃Sc(111)", "about": "Part of a network of reactions for the thermal atomic layer deposition of Al3Sc on itself. The slab was cut from the crystal at rev-vdW-DF2's lattice (a = 4.094 Å), and is 7.3 Å thick, with its lowest 50% of atoms held and Al and Sc outermost. In rev-vdW-DF2 it had the lowest surface energy of 9 endings of 5 low-index faces that aren't polar, each in its smallest cell, at chemical potentials midway between those of the film's equilibria with its two neighbouring solids. In rev-vdW-DF2's tests of this slab with Cl, CO and an adatom, a finer k-mesh than the energies' moved an energy of adsorption by up to 0.03 eV (2.3%), a wider cell (where the site was the same) by 0.04 eV (2.8%), and more held layers by 0.11 eV (7.6%), where the percentages are of those energies' mean size.", "method": "Plane-wave PAW DFT in our DFT code. rev-vdW-DF2 made the structures and vibrations, from starts that learned potentials proposed, and r²SCAN+rVV10, optB88-vdW and RPBE are single points on those structures. optB88-vdW is close kin to rev-vdW-DF2, so their agreement shows little, and RPBE has no dispersion, so it binds large fragments too weakly. A star marks what is adsorbed. Each fragment is alone in its cell on a clean face, where a film that grows is crowded and rough. Energies are electronic, with no zero-point energy unless they say so. The slab is Al48Sc16, with its lowest 32 atoms held, in a cell of 1.16 nm² by 25 Å, with a dipole correction. Its k-mesh is 2×2 shifted for structures and 3×3 shifted for energies, which are extrapolated from a Gaussian smearing of 0.2 eV. Each energy had a search for lower electronic states. rev-vdW-DF2's also tested for a magnet, and the other methods have spin only where it found one. Wavenumbers are with the slab held still, so by the reduced mass the stretch of a bond to one of its atoms is too low, by up to about half where that atom is much the lighter. Reactants and products are each at their lowest found, and apart, from runs that aren't among those timed here. Free molecules and solids were relaxed in rev-vdW-DF2 too, in cells and meshes of their own, and each method has one cutoff for them and the slab. Atoms count as bonded within 1.22 times the sum of their covalent radii plus 0.1 Å, and hollows of different stacking aren't told apart.", "search": "The learned potential PET-MAD began 18 scans and 40 guesses with the bonds half made, and refined the lowest, which it also tried at 24 other places. Another learned potential climbed from 32 copies of the lowest tops. DFT tried 5 of the lowest paths, and a lower one may exist. Moves between sites and conformers are taken to be faster than the step. One calculator jumped between all these structures, which is the likely cause of any warning on its trajectory's energy.", "known_errors": ["Against 15 barriers of small molecules on Ru, Rh, Ir and NiAl, derived from measurements (three are those of functionals that match molecular beams, one of them RPBE), the mean absolute error was 0.41 eV (46% of the mean size) in rev-vdW-DF2, 0.50 (55%) in r²SCAN+rVV10, 0.35 (39%) in optB88-vdW and 0.16 (18%) in RPBE. On average rev-vdW-DF2 put the 7 from the gas 0.56 eV (77%) too low, the 5 splittings on the surface 0.29 eV (31%) too low and the 3 recombinations 0.28 eV (22%) too high. In rev-vdW-DF2, 29 differences between them of over 0.2 eV (0.87 on average) were 58% off, and 86% had the right sign. So rev-vdW-DF2 missed our pass mark (0.2 eV and 25%, with differences under 50% off and 85% right in sign). RPBE met it. Trends between faces are barely tested. No measured case had a halogen, a precursor or a large ligand, or was on Mo or a silicide.", "In all 26 whole reactions that were checked against tabulated enthalpies (of metal halides, carbonyls and RuO₄), all four methods put the way from the gaseous precursor to the film too far uphill, by a mean 1.6 to 1.9 eV a molecule (47% to 57% of the mean size). Their spread doesn't show this error, and how it's shared among the steps is unknown.", "A random 162 steps were searched again on PET-MAD alone, about three times as hard and from another seed. In rev-vdW-DF2 its top was over 0.1 eV lower (about 14% of a typical barrier) in 24, and that much higher in 11. Only 10 of the lower ones were converged saddles that lead to the products, and those were at most 0.5 eV lower.", "As a test of the program alone, VASP made r²SCAN+rVV10 single points on the same structures for 1099 steps of smaller fragments without spin. Its barriers differed from our DFT code's by a mean 0.004 eV (0.6% of their mean size), and by at most 0.03."], "outcome": "The top is a saddle that was converged on DFT's forces, with a negative curvature along its mode. DFT relaxations from its two sides gave the structures before and after it. Those could stop at 0.05 eV/Å, so either may be a shelf and no true minimum.", "top_above_the_reactants_eV": {"rev-vdW-DF2": 0.27, "r²SCAN+rVV10": 0.35, "optB88-vdW": 0.3, "RPBE": 0.18, "range": "0.17 eV, 62% of their mean size (0.08 eV without RPBE)"}, "top_above_the_free_molecule_eV": {"rev-vdW-DF2": -1.88, "r²SCAN+rVV10": -1.9, "optB88-vdW": -1.95, "RPBE": -0.39, "range": "1.56 eV, 102% of their mean size (0.07 eV without RPBE)", "signs": "agree"}, "reaction_energy_eV": {"rev-vdW-DF2": -0.04, "r²SCAN+rVV10": -0.01, "optB88-vdW": 0.01, "RPBE": -0.31, "range": "0.32 eV, of values near zero (0.05 eV without RPBE)", "signs": "too near zero to tell"}, "rates": {"about": "By transition-state theory, at kT/h over the highest in free energy of the top and the two sides, with no tunnelling, diffusion or count of equivalent paths. Where two fragments meet, a constant is per site, and is to be multiplied by both coverages. The adsorbate's atoms vibrate harmonically on a rigid slab, with imaginary modes and those under 50 cm⁻¹ raised to that, which understates the entropy of what is loosely bound.", "°C": [200, 300, 400], "forward": {"rev-vdW-DF2_zero_point_change_to_the_top_eV": -0.05, "rev-vdW-DF2_prefactor_over_the_top_at_300_°C_per_s": "6.4e+13", "log10_rate_constant_per_s": {"rev-vdW-DF2": [11.4, 11.9, 12.2], "r²SCAN+rVV10": [10.5, 11.1, 11.6], "optB88-vdW": [11.1, 11.6, 12.0], "RPBE": [12.4, 12.7, 12.9], "range": [1.9, 1.6, 1.3], "range_without_RPBE": [0.9, 0.8, 0.6]}}, "backward": {"rev-vdW-DF2_zero_point_change_to_the_top_eV": 0.0, "rev-vdW-DF2_prefactor_over_the_top_at_300_°C_per_s": "1.1e+12", "log10_rate_constant_per_s": {"rev-vdW-DF2": [8.7, 9.3, 9.7], "r²SCAN+rVV10": [8.1, 8.8, 9.3], "optB88-vdW": [8.9, 9.5, 9.8], "RPBE": [6.8, 7.7, 8.4], "range": [2.1, 1.8, 1.4], "range_without_RPBE": [0.8, 0.7, 0.5]}}, "from_the_gas": {"about": "Of an ideal gas that is trapped at every collision, and then either leaves or takes this step, on 15 sites a nm².", "collisions_per_site_and_s_at_10_Pa": [5800.0, 5300.0, 4800.0], "log10_chance_per_collision": {"rev-vdW-DF2": [0.0, 0.0, 0.0], "r²SCAN+rVV10": [0.0, 0.0, 0.0], "optB88-vdW": [0.0, 0.0, 0.0], "RPBE": [-2.0, -2.6, -2.9], "range": [2.0, 2.6, 2.9], "range_without_RPBE": [0.0, 0.0, 0.0]}}}, "in_rev-vdW-DF2": {"apart": {"Al(N(CH3)2)2Br*": "Al to 2 Al and 1 Sc; N to 1 Sc; N to 1 Al", "Al(N(CH3)2)2*": "Al to 2 Al and 1 Sc; N to 1 Sc", "Br*": "Br to 2 Al and 1 Sc"}, "along_the_path": {"before": {"eV_against_the_top_on_the_structures_mesh": -0.03, "parting_Al1–Br2_Å": 2.58, "bonded": "Al to 2 Al and 1 Sc; Br to 1 Al and 1 Sc; N to 1 Sc"}, "top": {"eV_against_the_top_on_the_structures_mesh": 0.0, "parting_Al1–Br2_Å": 2.93, "bonded": "Al to 2 Al and 1 Sc; Br to 1 Sc; N to 1 Sc"}, "after": {"eV_against_the_top_on_the_structures_mesh": -0.24, "parting_Al1–Br2_Å": 3.96, "bonded": "Al to 2 Al and 1 Sc; Br to 1 Al and 1 Sc; N to 1 Sc"}}, "at_the_top": {"bonds_to_the_slab_Å": {"Al1–Al(s)": [2.7, 2.74], "Al1–Sc(s)": [2.93], "Br2–Sc(s)": [2.79], "N16–Sc(s)": [2.39]}, "own_bonds_Å": {"Al1–Br2": 2.93, "Al1–N7": 1.82, "C3–N7": 1.45, "N7–C8": 1.46, "Al1–N16": 1.9, "C12–N16": 1.48, "N16–C17": 1.48}, "bader_charge_e": -0.67, "bader_charges_e": {"Al1": 1.64, "Br2": -0.71, "C3": 0.34, "N7": -1.39, "C8": 0.34, "C12": 0.3, "N16": -1.39, "C17": 0.3}, "work_function_eV": {"clean": 4.43, "with_it": 4.12}, "d_band_centre_of_the_bonded_atoms_when_clean_eV": 1.95, "largest_move_of_a_slab_atom_Å": 0.27, "wavenumbers_cm-1": "40i 32 48 60 69 78 90 110 148 151 156 163 190 207 223 260 284 287 317 361 380 423 528 626 899 958 1020 1048 1071 1077 1087 1111 1126 1139 1205 1239 1383 1390 1410 1413 1415 1419 1424 1432 1437 1438 1451 1458 2786 2823 2870 2873 2887 2896 2917 2924 2978 2989 3013 3031", "structure_Å": "Al1 0.00 0.00 2.12; Br2 -0.10 -2.92 2.32; C3 2.48 -0.68 3.48; H4 2.78 -0.77 4.54; H5 2.27 -1.69 3.10; H6 3.36 -0.28 2.93; N7 1.32 0.19 3.35; C8 1.62 1.50 3.90; H9 0.77 2.18 3.82; H10 1.89 1.43 4.97; H11 2.48 1.98 3.37; C12 -2.67 -0.09 3.08; H13 -3.70 0.30 2.94; H14 -2.63 -1.09 2.63; H15 -2.47 -0.18 4.16; N16 -1.69 0.82 2.44; C17 -1.76 2.11 3.15; H18 -1.56 1.98 4.23; H19 -2.77 2.54 3.04; H20 -1.04 2.83 2.73; Sc(s) -1.76 1.12 0.07; Al(s) 1.18 1.20 -0.04; Al(s) -0.32 -1.30 -0.23; Sc(s) 1.08 -3.83 -0.04"}}, "notes": ["No barrier was sought between the gas and its adsorbed state."], "run_times": ["a search for a fragment's poses with the learned potential PET-MAD (84 atoms): 739 s on 16 vCPUs (AMD EPYC).", "a search for a step's saddles with the learned potential PET-MAD (84 atoms): 2,411 s on 16 vCPUs (Intel Xeon).", "rev-vdW-DF2 search for a saddle and its ends in our DFT code, with the learned potential PET-MAD choosing the steps, 2 runs (84 atoms): 225 to 600 s each on 16 vCPUs (AMD EPYC).", "rev-vdW-DF2 relaxation of a slab in our DFT code (64 atoms): 17 s on 16 vCPUs (AMD EPYC).", "rev-vdW-DF2 single point on a slab in our DFT code, with a search for lower electronic states, 3 runs (64 to 84 atoms): 14 to 151 s each on 16 vCPUs (AMD EPYC).", "r²SCAN+rVV10 single point on a slab in our DFT code, with a search for lower electronic states, 2 runs (64 to 84 atoms): 59 to 268 s each on 16 vCPUs (AMD EPYC, Intel Xeon).", "optB88-vdW single point on a slab in our DFT code, with a search for lower electronic states, 2 runs (64 to 84 atoms): 23 to 29 s each on 16 vCPUs (AMD EPYC).", "RPBE single point on a slab in our DFT code, with a search for lower electronic states, 2 runs (64 to 84 atoms): 12 to 118 s each on 16 vCPUs (AMD EPYC, Intel Xeon).", "searches for saddles and their ends with a learned potential, and not DFT (84 atoms): 14 s on one shared H100.", "rev-vdW-DF2 force constants of an adsorbate by finite differences in our DFT code, 4 runs (84 atoms): 241 to 806 s each on 16 vCPUs (AMD EPYC, Intel Xeon)."]}